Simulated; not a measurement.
{"formula": "GeV4S8", "space_group": "F-43m", "property": "piezoelectric response", "method": {"name": "r²SCAN+U (U = 1 eV on V), from the Berry phases and stresses of strained cells, the Born charges and the vibrations at Γ, at 0 K, with those charges from Berry phases, and with the electronic permittivity in PBEsol+U (U = 2.4 eV on V), in its magnetic order", "program": "dft", "known_error": "In our tests of r²SCAN on three crystals like wurtzite, d₃₃ was 2 to 20% from the measured one, and a soft crystal's coefficients, or those whose electrons' and atoms' parts largely cancel, can be much further off; none of those tests was on a magnet or was in r²SCAN+U."}, "notes": ["The coefficients are the independent ones of one domain, in Voigt's notation, with x along a and y in the plane of a and b. e is for a held strain, and d for a free crystal.", "The remaining notes are on the crystal's structure and ground state.", "r²SCAN can choose the wrong magnetic order, or give one to a crystal that really has none."], "caution": "Some of these results are doubtful; see the notes after them.", "structure": {"cell": {"a": 9.794}, "sites": [["Ge", "4a", 0, 0, 0], ["V", "16e", 0.3925, 0.3925, 0.3925], ["S", "16e", 0.134, 0.134, 0.134], ["S", "16e", 0.626, 0.626, 0.626]], "relaxed_in": "r²SCAN", "starting_structure": "a calculated one from the Materials Project"}, "values": {"largest_longitudinal_e_C_per_m2": 0.2, "largest_longitudinal_d_pC_per_N": 2.2, "largest_shear_d_pC_per_N": 4.4, "size_of_hydrostatic_d_pC_per_N": 0.1, "largest_longitudinal_g_mV_m_per_N": 17.8, "largest_thickness_coupling_k2_percent": 0.3, "largest_shear_thickness_coupling_k2_percent": 0.5, "largest_clamped_film_e31f_C_per_m2": 0.22, "largest_harvesting_figure_GPa": 0.4, "e_C_per_m2": {"e14": -0.15, "e16": -0.05, "e21": -0.11, "e22": 0.03, "e23": 0.07, "e25": -0.16, "e34": 0.04, "e36": -0.16}, "d_pC_per_N": {"d14": -3.3, "d16": -0.9, "d21": -1.7, "d22": 0.7, "d23": 0.9, "d25": -3.6, "d34": 0.9, "d36": -3.2}, "elastic_constants_GPa": {"C11": 104, "C12": 43.7, "C13": 33.4, "C22": 106, "C23": 35.9, "C33": 109, "C44": 45.5, "C55": 44.8, "C66": 51.2, "C15": -1.2, "C25": 0.9, "C35": -1.2, "C46": -0.2}}, "ground_state": {"method": "r²SCAN", "program": "dft", "energy_above_hull_meV_per_atom": 4, "magnetic_order": "antiferromagnetic", "kind_of_order_is_decided_in_this_method": false}, "notes_on_the_results": {"notes": ["In r²SCAN the gap is under 0.3 eV, so the crystal was relaxed again in r²SCAN+U, with a U of 1 eV on V. These results are for that crystal, and the structure that is given is the one from which it began. The new cell is 2.9% larger, with the space group C2, and its gap on the k-mesh is 0.61 eV. Any axes, sites and symmetries in these results are that group's.", "Perturbation theory here doesn't take r²SCAN with spin, so the electronic permittivity, on which k² and g rest in part, is PBEsol+U's. HSE06 gave no electronic permittivity. The response to a field didn't converge with the k-points of our usual mesh, and no finer one was run. So PBEsol stood in for HSE06, with a U of 2.4 eV on V. In our tests PBEsol+U's value was 8 to 34% above HSE06's in seven magnets, and 81% in one with a narrow gap, so it doesn't compare well with another crystal's in HSE06.", "The longitudinal e is largest in size along (x, y, z) = (0.68, 0.56, 0.47), at −0.20 C/m². Of that, −0.24 comes from the electrons with the atoms held, and +0.04 from the atoms' shifts.", "A plate's most nearly longitudinal thickness vibration has a coupling k² of up to 0.3%, with the plate's normal along (x, y, z) = (0.69, 0.54, 0.48). Along it, the static permittivity with the cell held is 13.7, and the stiffness against stretching is 123 GPa. A shear thickness vibration's k² is up to 0.5%, with the normal along (x, y, z) = (0.15, 0.70, 0.70). Its motion is along (x, y, z) = (0.97, 0.00, −0.25), with an e of 0.17 C/m² in size and a stiffness at zero field of 47.2 GPa. The static permittivity along that normal is 14.5.", "In a film that its substrate holds in the plane, the transverse coefficient e₃₁,f, which is the charge on its faces for a stretch in the plane, is up to 0.22 C/m² in size, with the film's normal along b. With that normal, e₃₁,f is −0.22 C/m² for a stretch along (x, y, z) = (0.86, 0.00, 0.51), against +0.15 for one across that. Of the −0.22, −0.25 comes from the electrons with the atoms held, and +0.03 from the atoms' shifts. The harvesting figure e₃₁,f²/ε is up to 0.4 GPa, with the normal along b, where the film's relative permittivity is 14.1.", "In size, the largest longitudinal d is 2.2 pC/N, along (x, y, z) = (0.70, 0.55, 0.46). The largest voltage coefficient g of a plate with electrodes on its faces, which is d over the free crystal's permittivity, both along its normal, is 17.8 mV m/N, along (x, y, z) = (0.71, 0.54, 0.45). The largest shear coefficient of any cut is 4.4 pC/N in size, with the field along b, and the shear in the plane normal to the field. The hydrostatic coefficient, which is the polarisation that an equal pressure on all sides gives, is 0.1 pC/N in size. For a field along the polar axis, in whichever sense gives the larger result, the least of the three principal strain coefficients is −1.8 pC/N.", "In r²SCAN+U the crystal relaxed again into space group F222. So the given structure's own values may differ.", "A comparison in PBEsol, with a U of 2.4 eV on V, on the crystal relaxed again, gave no result. One of its runs stopped before its end. That relaxation, and any run in PBEsol with phonons or Berry phases, count in this record's times, but not in its values.", "The remaining notes are on the crystal's structure and ground state.", "The magnetic order is undecided, since the states that were compared may fill their orbitals differently.", "In its magnetic order, a distortion strains the crystal by up to 0.9% and shifts atoms by up to 0.03 Å, which is averaged out in the structure that is given.", "Calculated moments can open a gap as narrow as this crystal's in one that is really a metal, as r²SCAN's do in TaSe₂, though a real gap may also be wider."]}, "run_times": {"this_property": ["r²SCAN+U single point, 3 runs (26 atoms, 36 k-points, spin-polarised): 27 to 42 s each on 4 vCPUs (AMD EPYC), summing to 1.7 min.", "r²SCAN+U single point, 4 runs (26 atoms, spin-polarised): from 13 s (24 k-points) to 40 s (128 k-points) on 16 vCPUs (AMD EPYC), summing to 94 s.", "r²SCAN+U search for the lowest filling of the orbitals, 2 runs (26 atoms, spin-polarised, light settings): 2.2 min (9 k-points) and 6.7 min (8 k-points) on 4 vCPUs (AMD EPYC).", "r²SCAN+U relaxation, 4 runs (26 atoms, spin-polarised): from 43 s (96 k-points, 2 steps) to 73 s (36 k-points, 7 steps) on 16 vCPUs (AMD EPYC), summing to 3.8 min.", "r²SCAN+U single point with band energies, 3 runs (26 atoms, 96 k-points, spin-polarised): from 38 s (bands at 10 k-points) to 64 s (bands at 78 k-points) on 16 vCPUs (AMD EPYC), summing to 2.4 min.", "r²SCAN+U finite-difference Γ-point phonons with their ground state (26 atoms, 96 k-points, spin-polarised): 2.9 h on 16 vCPUs (AMD EPYC).", "r²SCAN+U single point with Berry-phase polarisation, 41 runs (26 atoms, 144 k-points, spin-polarised): 6.7 to 14 min each on 16 vCPUs, summing to 6.3 h.", "r²SCAN+U single point with Berry-phase polarisation, 9 runs (26 atoms, 245 k-points, spin-polarised): 6.7 to 14 min each on 32 vCPUs, summing to 96 min.", "HSE06 single point (26 atoms, 24 k-points, spin-polarised): 27 min on 16 vCPUs (AMD EPYC).", "HSE06 DFPT permittivity and Born charges with their ground state (26 atoms, 24 k-points, spin-polarised): 4.9 h on 32 vCPUs (AMD EPYC).", "PBEsol+U single point, 4 runs (26 atoms, 24 k-points, spin-polarised): 26 to 45 s each on 4 vCPUs (AMD EPYC), summing to 2.2 min.", "PBEsol+U single point, 2 runs (26 atoms, spin-polarised): 25 s (96 k-points) and 34 s (128 k-points) on 16 vCPUs (AMD EPYC).", "PBEsol+U search for the lowest filling of the orbitals (26 atoms, 9 k-points, spin-polarised, light settings): 1.9 min on 4 vCPUs (AMD EPYC).", "PBEsol+U single point with band energies, 4 runs (26 atoms, 96 k-points, spin-polarised): from 29 s (bands at 15 k-points) to 78 s (bands at 79 k-points) on 16 vCPUs (AMD EPYC), summing to 3.6 min.", "PBEsol+U DFPT permittivity and Born charges with their ground state (26 atoms, 96 k-points, 800-point k-mesh for the field's response in a reduced basis, spin-polarised): 28 min on 32 vCPUs (Intel Xeon).", "PBEsol+U relaxation, 2 runs (26 atoms, spin-polarised): 36 s (96 k-points, 2 steps) and 40 s (36 k-points, 8 steps) on 16 vCPUs (AMD EPYC).", "PBEsol+U DFPT Γ-point phonons, permittivity and Born charges with their ground state, unfinished (26 atoms, 96 k-points, spin-polarised): 6.3 h on 16 vCPUs (AMD EPYC).", "Together these used 482 vCPU-hours."]}}